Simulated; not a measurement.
{"formula": "In2(BF4)F", "space_group": "Cm", "property": "electric field gradients and quadrupole couplings", "method": {"name": "r²SCAN+rVV10", "program": "dft", "known_error": "In our tests on 74 crystals, 83 quadrupole couplings of various elements lay typically 10% from the measured ones, and within 25% four times in five, though small ones can be far off."}, "notes": ["The gradients are for atoms at rest. Vzz is the tensor's principal value of largest size. A coupling is the size of eQVzz/h, for the isotope's tabulated quadrupole moment Q (Stone, IAEA, INDC(NDS)-0833, 2021). A site's number counts its element's sites in the structure's order.", "Spin–orbit coupling is left out, which can move the gradients at and beside In. In our tests it moved some heavy elements' by next to nothing, and Bi's in Bi₂Se₃ by over half.", "The remaining notes are on the crystal's structure and ground state.", "The gap of a halide in r²SCAN+rVV10 is typically 25 to 35% too narrow, by our tests."], "values": {"sites": {"In": {"Vzz_1e21_V_per_m2": -39.1, "asymmetry": 0.6, "Vzz_axis": "along a", "isotope": "115In", "quadrupole_coupling_size_MHz": 729, "highest_NQR_line_MHz": 118}, "B": {"Vzz_1e21_V_per_m2": 0.4, "asymmetry": 0.51, "isotope": "11B", "quadrupole_coupling_size_MHz": 0.391, "highest_NQR_line_MHz": 0.204}, "F1": {"Vzz_1e21_V_per_m2": 13.4, "asymmetry": 0.3}, "F2": {"Vzz_1e21_V_per_m2": 14.4, "asymmetry": 0.06}, "F3": {"Vzz_1e21_V_per_m2": 8.15, "asymmetry": 0.65}, "F4": {"Vzz_1e21_V_per_m2": 15.6, "asymmetry": 0.13}}}, "structure": {"cell": {"a": 5.496, "b": 8.391, "c": 5.816, "beta": 104.47}, "sites": [["In", "4b", 0, 0.2232, 0], ["B", "2a", 0.3703, 0, 0.4653], ["F", "2a", 0.1222, 0, 0.3071], ["F", "2a", 0.5452, 0, 0.3303], ["F", "2a", 0.9545, 0, 0.8119], ["F", "4b", 0.3922, 0.1382, 0.6023]], "relaxed_in": "r²SCAN+rVV10", "starting_structure": "a calculated one from the Alexandria database"}, "ground_state": {"method": "r²SCAN+rVV10", "program": "dft", "energy_above_hull_meV_per_atom": 38, "magnetic_order": "none"}, "notes_on_the_results": {"notes": ["By Löwdin's projections, In's p orbital along the axis of Vzz holds 0.81 electrons, and the two across it 0.22 each on average. These counts move charge from anions to cations, so they compare only between sites with like neighbours, and to about 0.03 electron. In our tests such counts followed large changes of a gradient, but not always those of about 10%."]}, "run_times": {"this_property": ["r²SCAN+rVV10 single point with electric field gradients (8 atoms, 288 k-points): 19 s on 4 vCPUs (AMD EPYC).", "r²SCAN+rVV10 single point (8 atoms, 288 k-points): 23 s on 4 vCPUs (AMD EPYC).", "Together these used 2.8 vCPU-minutes."]}}